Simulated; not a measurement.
{"film": "amorphous Ga₂O₃", "defect": "an oxygen vacancy", "method": "Plane-wave PAW DFT in VASP 6.6.1, with the potentials In_d, Ga_d_GW, Zn, O and H, at 450 eV, in a periodic amorphous cell of about 72 metal atoms, made self-consistent at the one k-point (¼, ¼, ¼). Each run begins with a rough one in PBEsol, which in a charged cell gives a BRMIX warning, as it starts from neutral atoms. Every run is a single point at a structure that r²SCAN relaxed in our DFT code, in a cell that a learned potential had quenched. A defect's structure is a minimum from a search about one site. It needn't be the lowest there, nor its charge the stable one. The cell has one defect for about 100 O, and a uniform background cancels any charge. Its O are matched to the perfect film's by the least movement, which also names any vacant site, and a distance from the defect is from the nearest of that site and its H. The O K edge is the absorption of X-rays by one O's 1s electron, in the dipole approximation, as the mean of three polarisations. The cell is made self-consistent, without spin, with a whole 1s electron or half of one taken from that O and from the cell, in the meta-GGA r²SCAN or LAK. With that density held, the empty levels are found at four special k-points. A line's energy is its level, plus the cost in total energy of the whole hole in the same functional, plus one constant for each method, which puts crystalline ZnO's highest peak at 537.6 eV, the median of seven published spectra, which span 1.1 eV. Lines are Gaussians, 1 eV wide at half height, and there are no vibrations or excitations of a second electron. Everything is for 528 to 548 eV. The edge is where the cross-section first reaches 0.25 Mb, the mean energy is weighted by it, and a peak is a maximum that stands out by 3% of the highest. An initial-state shift is the depth of r²SCAN's 1s level with no hole, less the mean in the perfect cell. For that, the levels of the half of the atoms that lie furthest from the defect are aligned with the perfect cell's. The O is the hydroxyl's, or at a vacancy the one within 4 Å whose level the vacancy changes most, up or down. It's compared with the O at the same site of the perfect film. A film's spectrum would be the mean over all its O. The initial-state shifts aren't corrected for the charged defect's periodic images or background. In, Ga and Zn count as bonded to O within 2.65, 2.35 and 2.5 Å, and to H within 2.45, 2.2 and 2.25, and H to O within 1.3.", "film's_making": "The film is modelled by 8 cubic, periodic and stoichiometric cells of 180 atoms, with no surface and no hydrogen of their own. A learned potential cooled each from a melt, at 10 K/ps from 1,900 to 700 K, at no pressure. r²SCAN relaxed the cells to zero pressure, though a cube keeps a shear stress of about 1 GPa, and aged them: it put a vacancy (neutral, and +2) or a proton at each O, or a hydride beside each metal atom, relaxed, undid that and relaxed again, and kept any form that was over 0.04 eV lower with no O–O or metal–metal bond. A wider search can still find lower ones. A sputtered or ALD film isn't made so, and its structure may differ.", "known_errors": "At three sites in r²SCAN with a whole hole, a 3×3×3 mesh in place of the four k-points changed the cross-section by 1% on average, and moved the edge and peaks by at most 0.1 eV, though a faint peak can come or go. No larger cell was tried, and no second code has repeated a spectrum.", "lab_check": "Six measured peaks of crystalline β-Ga₂O₃, In₂O₃ and Mg(OH)₂ were compared with our nearest ones. On the scale that we had fixed beforehand, from the highest peaks of ZnO and MgO, r²SCAN's with a whole hole were 1.0 eV off on average, or 30% of the peaks' spacing, which misses our bar of 15%. That matched different peaks of MgO, so after seeing the spectra we set the scale here on ZnO alone. On it the miss is 0.5 eV (15%) with a whole hole in either functional, which is no fresh test. Half a hole does as well on the oxides, but gives no separate first peak in the hydroxide. The heights weren't checked, and we found no measured spectrum of a film like these or of a defect.", "series": "O K edges: oxygen vacancies in amorphous Ga₂O₃", "cell": {"name": "cell 4, site 93", "atoms_with_no_defect": "Ga72 O108", "side_Å": 12.82, "film's_density_g/cm³": 5.26}, "charge": "+2", "metals_about_the_vacant_site_in_the_perfect_film": "Ga3", "atoms_within_4_Å_of_the_defect_or_described_below,_by_their_numbers_in_this_cell,_xyz_in_Å": "the vacant site: 0.00 0.00 0.00; O 113: -0.90 1.31 0.66; Ga 1: 1.07 -1.05 -1.47; Ga 38: -1.55 0.97 -1.11; Ga 31: -0.88 0.18 2.12; O 99: -0.44 0.03 -2.33; O 172: 1.98 0.60 -1.30; O 105: -0.06 -2.35 -0.71; Ga 16: -1.70 -2.08 0.15; O 134: -2.49 -0.81 -0.85; O 135: -1.55 -1.49 1.86; O 125: 0.80 0.11 2.85; O 96: 2.53 -1.58 -0.26; Ga 7: 1.27 2.23 -1.68; O 176: -0.55 2.63 -1.53; Ga 33: 3.37 0.05 -0.03; Ga 41: -0.67 3.07 1.30; O 90: 2.90 1.32 1.29; O 131: -3.20 1.75 -1.27; O 141: 1.78 -1.50 -3.12; Ga 58: 2.76 0.12 2.85", "O": "atom 99", "is": "the most changed O within 4 Å", "neighbours_(and_how_many_O_each_metal_has)": "Ga at 1.85 Å (4 O), Ga at 1.89 Å (5 O), Ga at 2.04 Å (5 O)", "from_the_defect_Å": 2.37, "in_the_perfect_film": "Ga at 1.80 Å (4 O), Ga at 1.89 Å (6 O), Ga at 2.14 Å (6 O)", "moved_from_there_Å": 0.2, "initial-state_shift_in_r²SCAN_eV": 0.23, "of_which_the_change_from_the_perfect_film_eV": 0.95, "absorption_in_the_perfect_film": {"cross-section_in_Mb_at_every_0.5_eV_from_528_eV": {"r²SCAN, whole hole": "0.00 0.00 0.00 0.00 0.00 0.00 0.02 0.06 0.14 0.28 0.47 0.69 0.95 1.24 1.15 0.84 0.65 0.53 0.53 0.61 0.69 0.88 0.98 0.91 0.81 0.69 0.58 0.55 0.55 0.50 0.48 0.48 0.45 0.41 0.34 0.28 0.26 0.24 0.23 0.23 0.25", "r²SCAN, half a hole": "0.00 0.00 0.00 0.00 0.00 0.01 0.03 0.06 0.12 0.22 0.37 0.54 0.77 1.06 1.19 1.03 0.79 0.63 0.62 0.64 0.74 0.92 1.05 1.21 1.15 0.92 0.75 0.70 0.64 0.62 0.69 0.69 0.62 0.53 0.42 0.36 0.33 0.29 0.27 0.27 0.28", "LAK, whole hole": "0.00 0.00 0.00 0.00 0.00 0.00 0.02 0.07 0.16 0.29 0.48 0.69 0.94 1.20 1.11 0.80 0.60 0.50 0.53 0.61 0.67 0.81 0.87 0.86 0.81 0.68 0.58 0.54 0.54 0.50 0.47 0.47 0.45 0.40 0.34 0.28 0.25 0.24 0.22 0.22 0.24"}, "peaks_in_eV_(and_Mb)": {"r²SCAN, whole hole": "534.6 (1.26), 538.9 (0.98)", "r²SCAN, half a hole": "534.9 (1.19), 539.6 (1.22), 543.2 (0.70)", "LAK, whole hole": "534.6 (1.22), 539.0 (0.87)"}, "edge_eV": {"r²SCAN, whole hole": 532.42, "r²SCAN, half a hole": 532.6, "LAK, whole hole": 532.37}, "mean_energy_eV": {"r²SCAN, whole hole": 538.73, "r²SCAN, half a hole": 539.24, "LAK, whole hole": 538.72}}, "absorption_with_the_defect": {"cross-section_in_Mb_at_every_0.5_eV_from_528_eV": {"r²SCAN, whole hole": "0.00 0.00 0.00 0.00 0.00 0.00 0.00 0.02 0.06 0.17 0.48 1.02 1.34 1.30 1.13 0.86 0.75 0.74 0.61 0.53 0.53 0.56 0.60 0.63 0.71 0.77 0.71 0.67 0.65 0.53 0.40 0.36 0.36 0.36 0.36 0.33 0.30 0.30 0.30 0.31 0.30", "r²SCAN, half a hole": "0.00 0.00 0.00 0.00 0.00 0.00 0.01 0.03 0.07 0.16 0.34 0.67 0.98 1.16 1.18 1.14 1.11 0.94 0.74 0.67 0.67 0.70 0.71 0.74 0.90 0.98 0.90 0.84 0.78 0.63 0.52 0.50 0.49 0.49 0.45 0.40 0.38 0.37 0.37 0.35 0.32", "LAK, whole hole": "0.00 0.00 0.00 0.00 0.00 0.00 0.00 0.02 0.07 0.20 0.56 1.07 1.28 1.21 1.06 0.83 0.71 0.68 0.60 0.53 0.52 0.53 0.56 0.58 0.67 0.75 0.70 0.67 0.65 0.52 0.39 0.34 0.34 0.35 0.35 0.33 0.31 0.31 0.30 0.29 0.29"}, "peaks_in_eV_(and_Mb)": {"r²SCAN, whole hole": "534.1 (1.35), 540.4 (0.77)", "r²SCAN, half a hole": "534.8 (1.18), 540.4 (0.98)", "LAK, whole hole": "534.0 (1.28), 540.5 (0.75)"}, "edge_eV": {"r²SCAN, whole hole": 532.69, "r²SCAN, half a hole": 532.8, "LAK, whole hole": 532.6}, "mean_energy_eV": {"r²SCAN, whole hole": 538.69, "r²SCAN, half a hole": 539.16, "LAK, whole hole": 538.67}}, "change_from_the_perfect_film_eV": {"edge": {"r²SCAN, whole hole": 0.27, "r²SCAN, half a hole": 0.2, "LAK, whole hole": 0.23}, "mean energy": {"r²SCAN, whole hole": -0.04, "r²SCAN, half a hole": -0.08, "LAK, whole hole": -0.05}}, "run_times": ["r²SCAN ground state, with core levels and field gradients, in VASP, 2 runs (179 to 180 atoms): 483 to 622 s each on 16 vCPUs (AMD EPYC, Intel Xeon).", "r²SCAN single point with a core hole, and its absorption at that density, in VASP, 2 runs (179 to 180 atoms): 2,079 to 2,577 s each on 16 vCPUs (AMD EPYC).", "r²SCAN single point with half a core hole, and its absorption at that density, in VASP, 2 runs (179 to 180 atoms): 1,532 to 2,169 s each on 16 vCPUs (AMD EPYC, Intel Xeon).", "LAK single point with a core hole, and its absorption at that density, in VASP, 2 runs (179 to 180 atoms): 1,697 to 2,056 s each on 16 vCPUs (AMD EPYC, Intel Xeon).", "LAK ground state, with core levels and field gradients, in VASP, 2 runs (179 to 180 atoms): 641 to 801 s each on 16 vCPUs (AMD EPYC, Intel Xeon)."]}